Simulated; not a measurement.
{"material": "AlN with Hf on 6.25% of the cation sites and compensating vacancies on 2.08% of the cation sites, as a (0001) film at -2% biaxial strain", "series": ["AlN with 3 Hf on cation sites and 1 cation vacancy, in a cell of 48 formula units, as a film: the strain changes", "AlN with 3 X on cation sites and 1 cation vacancy, in a cell of 48 formula units, as a film at -2% strain: the element X changes"], "method": "Plane-wave PAW DFT in our DFT code, with static nuclei, in a neutral periodic cell of 48 formula units, Al44Hf3N48. Structures were searched with the learned potential PET-MAD, which also proposed the steps, and relaxed on r²SCAN+rVV10's forces at the k-point (¼, ¼, ¼). Values in r²SCAN, PBEsol and LDA are each relaxed again in that functional, on its own lattice, and HSE06's are single points on the r²SCAN+rVV10 structures. Energies, gaps and charges are taken on four k-points that include Γ, after a search for lower electronic states, which also tries spin in the main method, and in the others if the gap is narrow. A gap is between the last filled and the first empty level there, a defect's included. The smooth cutoff is centred at 570 eV, or 510 eV in HSE06. The film is a bulk cell with no surfaces, whose plane is held at this strain from the same composition's stress-free wurtzite phase (positive is tensile). Its height is free. The cations are in one fixed quasi-random arrangement. Coordinations are Hoppe's effective ones, with their weighted bond lengths. PET-MAD tried each compensating vacancy or guest anion on each site in turn, separately in each stress-free phase. The layered structure is the wurtzite's own cell, relaxed with each column's mean buckling held at zero, so it needn't be a minimum. Two cells' levels are lined up by the mean electrostatic potential at their N atoms. There is no vibrational, surface or interface energy.", "known_errors": ["The checks against measurements give mean differences, for r²SCAN+rVV10 unless another method is named. Our marks were set beforehand. A value's is in brackets, and changes between compositions or stresses have to be within 50% of their size, with 80% going the right way.", "The lattice constant a, against AlScN and GaScN films: 0.8% off on 13 values (mark 1%); the changes are 31% off; 9 of 9 go the right way. This met our marks.", "The ratio c/a, against AlScN, AlBN, GaScN and ZnMgO films: 0.9% off on 20 values (mark 1.5%); the changes are 33% off; 12 of 12 go the right way. This met our marks.", "The HSE06 gap, against AlScN, AlBN, AlYN and ZnMgO films: 12% off on 13 values (mark 10%); the changes are 39% off; 7 of 8 go the right way. This missed our marks.", "The dopant's share past which rock salt is lower than wurtzite, against where it first appears in films: 33% off on 4 values (mark 25%). This missed our marks. It's 49% against 35 to 40% in AlScN, 37% against 58% in ZnMgO, and 19% against 30% in AlCrN.", "Other dopants weren't checked, nor the effects of vacancies or strain.", "VASP's r²SCAN+rVV10 differs by 1% on 7 energies (of 339 meV per formula unit on average).", "In undoped crystals, on 33 energies (of 350 meV per formula unit on average), the differences from the RPA are 3% for r²SCAN+rVV10, 5% for r²SCAN, 9% for PBEsol, 6% for LDA and 4% for HSE06.", "A doped cell's stress-free phases are searched twice, the second time harder. So a lower form may remain.", "Another quasi-random arrangement of the dopants changed 36 energies between phases by 5% on average, and 27 meV per formula unit at most."], "energy_over_the_wurtzite_phase_meV_per_formula_unit": {"layered hexagonal (held flat)": {"r²SCAN+rVV10": 499.8, "r²SCAN": 501.5, "PBEsol": 461.2, "LDA": 474.6, "HSE06": 495.6, "methods_agree_on_the_sign": "yes"}}, "lowest_of_these": {"r²SCAN+rVV10": "wurtzite", "r²SCAN": "wurtzite", "PBEsol": "wurtzite", "LDA": "wurtzite", "HSE06": "wurtzite"}, "changes": {"from": "AlN with Hf on 6.25% of the cation sites and compensating vacancies on 2.08% of the cation sites, as a (0001) film at 0% biaxial strain", "the layered hexagonal (held flat) phase's energy over the wurtzite phase's, in meV per formula unit": {"r²SCAN+rVV10": 146.9, "r²SCAN": 143.2, "PBEsol": 144.4, "LDA": 151.4, "HSE06": 144.5, "methods_agree_on_the_sign": "yes"}, "the wurtzite phase's gap, in eV": {"r²SCAN+rVV10": -0.02, "r²SCAN": 0.01, "PBEsol": 0.08, "LDA": -0.05, "HSE06": 0.05, "methods_agree_on_the_sign": "no"}, "the wurtzite phase's last filled and first empty levels, in eV": {"HSE06": [0.04, 0.09]}}, "phases": {"wurtzite": {"search": "PET-MAD relaxed 17 starts, of which 17 kept this phase, and r²SCAN+rVV10 refined 1.", "r²SCAN+rVV10": {"a_A": 3.076, "c_A": 5.058, "c_over_a": 1.645, "mean_u": 0.3797, "least_and_most_buckling_of_a_column_A": [0.12, 0.68], "volume_per_cation_site_A3": 20.72, "by_element": {"Al": {"coordination": 4.0, "bond_A": 1.874, "bader_charge_e": 2.5}, "Hf": {"coordination": 4.1, "bond_A": 2.032, "bader_charge_e": 2.33}, "N": {"coordination": 3.9, "bond_A": 1.88, "bader_charge_e": -2.44}}, "mean_stress_in_the_plane_GPa": -9.4}, "r²SCAN": {"a_A": 3.079, "c_A": 5.066}, "PBEsol": {"a_A": 3.084, "c_A": 5.07}, "LDA": {"a_A": 3.06, "c_A": 5.031}, "gap_eV": {"r²SCAN+rVV10": 3.16, "r²SCAN": 3.19, "PBEsol": 2.62, "LDA": 2.63, "HSE06": 3.96}, "lowest_sites_found": [{"what": "cation vacancy", "bonded_sites": ["N", "N", "N", "N"], "nearest_dopant_A": 3.1}]}, "layered hexagonal (held flat)": {"r²SCAN+rVV10": {"a_A": 3.076, "c_A": 4.622, "c_over_a": 1.503, "mean_u": 0.5, "least_and_most_buckling_of_a_column_A": [0.0, 0.0], "volume_per_cation_site_A3": 18.93, "by_element": {"Al": {"coordination": 3.3, "bond_A": 1.784, "bader_charge_e": 2.52}, "Hf": {"coordination": 4.2, "bond_A": 1.988, "bader_charge_e": 2.33}, "N": {"coordination": 3.2, "bond_A": 1.791, "bader_charge_e": -2.46}}, "mean_stress_in_the_plane_GPa": -42.8}, "r²SCAN": {"a_A": 3.079, "c_A": 4.648}, "PBEsol": {"a_A": 3.084, "c_A": 4.608}, "LDA": {"a_A": 3.06, "c_A": 4.555}, "gap_eV": {"r²SCAN+rVV10": 3.22, "r²SCAN": 3.27, "PBEsol": 2.67, "LDA": 2.62, "HSE06": 3.95}, "last_filled_and_first_empty_levels'_shifts_from_the_wurtzite_phase_eV": {"HSE06": [-0.03, -0.04]}}}, "r²SCAN+rVV10_structure_of_the_wurtzite_phase": {"cell_A": [[9.227, 0.0, 0.0], [0.0, 10.654, 0.0], [0.0, 0.0, 10.117]], "fractional_positions": {"Al": "0.9994 0.0009 0.9999; 0.1659 0.2518 0.0014; 0.0025 0.1668 0.2514; 0.1651 0.4184 0.2501; 0.9956 0.9992 0.5032; 0.1641 0.2546 0.5021; 0.0015 0.1673 0.7511; 0.1625 0.4199 0.7508; 0.9995 0.5010 0.9986; 0.1653 0.7479 0.9984; 0.0043 0.6666 0.2514; 0.1634 0.9144 0.2447; 0.9981 0.4999 0.5010; 0.1613 0.7448 0.5036; 0.9913 0.6681 0.7474; 0.1605 0.9143 0.7556; 0.3329 0.9997 0.0003; 0.5015 0.2475 0.0054; 0.3304 0.1690 0.2476; 0.4973 0.4113 0.2535; 0.5036 0.2515 0.4986; 0.3305 0.1679 0.7574; 0.3320 0.5022 0.0044; 0.4968 0.7503 0.9947; 0.3276 0.6687 0.2516; 0.4996 0.9214 0.2454; 0.3293 0.5036 0.4946; 0.5038 0.7450 0.5052; 0.3297 0.6744 0.7466; 0.5045 0.9118 0.7536; 0.6685 0.9995 0.9989; 0.8351 0.2487 0.9998; 0.6689 0.1655 0.2506; 0.8389 0.4094 0.2518; 0.6726 0.9991 0.5012; 0.8347 0.2495 0.5024; 0.6702 0.1635 0.7504; 0.8366 0.4172 0.7490; 0.6715 0.4956 0.0033; 0.8366 0.7521 0.9934; 0.8382 0.9224 0.2511; 0.6722 0.5010 0.4976; 0.8324 0.7496 0.5061; 0.8329 0.9129 0.7475", "Hf": "0.3346 0.9955 0.5039; 0.5021 0.4238 0.7470; 0.6675 0.6679 0.2262", "N": "0.0025 0.0038 0.1875; 0.1660 0.2529 0.1889; 0.0020 0.1659 0.4401; 0.1645 0.4178 0.4369; 0.0016 0.0035 0.6897; 0.1683 0.2528 0.6903; 0.0021 0.1673 0.9389; 0.1681 0.4177 0.9394; 0.9988 0.5004 0.1872; 0.1658 0.7489 0.1859; 0.9981 0.6637 0.4371; 0.1557 0.9101 0.4338; 0.0001 0.4998 0.6880; 0.1609 0.7516 0.6897; 0.0002 0.6654 0.9365; 0.1657 0.9159 0.9427; 0.3302 0.0026 0.1918; 0.4997 0.2461 0.1921; 0.3325 0.1752 0.4361; 0.4988 0.4181 0.4419; 0.3301 0.0020 0.7047; 0.4988 0.2396 0.6860; 0.3335 0.1683 0.9438; 0.5005 0.4159 0.9508; 0.3342 0.5008 0.1920; 0.4804 0.7599 0.1847; 0.3313 0.6690 0.4365; 0.5132 0.9121 0.4312; 0.3192 0.5086 0.6806; 0.4802 0.7605 0.6810; 0.3319 0.6652 0.9361; 0.5007 0.9180 0.9408; 0.6686 0.0000 0.1869; 0.8361 0.2455 0.1881; 0.6680 0.1662 0.4389; 0.8365 0.4132 0.4368; 0.6664 0.0000 0.6880; 0.8357 0.2480 0.6900; 0.6668 0.1671 0.9391; 0.8353 0.4145 0.9379; 0.6684 0.4793 0.1914; 0.8529 0.7613 0.1854; 0.6682 0.6657 0.4351; 0.8342 0.9174 0.4368; 0.6789 0.4903 0.6771; 0.8437 0.7576 0.6835; 0.6670 0.6649 0.9935; 0.8341 0.9190 0.9367"}}, "run_times": ["one phase's search with PET-MAD, and its r²SCAN+rVV10 relaxations in our DFT code (95 atoms): 683 s on 4 vCPUs (AMD EPYC).", "one phase's search with PET-MAD, and its r²SCAN+rVV10 relaxations in our DFT code (95 atoms): 652 s on 8 vCPUs (AMD EPYC).", "one phase's r²SCAN+rVV10 relaxations in our DFT code as a clamped film, with starts and steps from PET-MAD (95 atoms): 659 s on 8 vCPUs (Intel Xeon).", "one route's r²SCAN+rVV10 relaxations and elastic bands in our DFT code, with starts and steps from PET-MAD (95 atoms): 622 s on 8 vCPUs (AMD EPYC 9755).", "r²SCAN+rVV10 single points in our DFT code, with a search for lower electronic states and Bader charges (95 atoms): 460 s on 8 vCPUs (AMD EPYC 9755).", "the phases, bands and saddle relaxed again in r²SCAN, in our DFT code, with steps from PET-MAD (95 atoms): 625 s on 8 vCPUs (AMD EPYC 9755).", "r²SCAN single points in our DFT code, with a search for lower electronic states (95 atoms): 223 s on 8 vCPUs (AMD EPYC 9755).", "the phases, bands and saddle relaxed again in PBEsol, in our DFT code, with steps from PET-MAD (95 atoms): 307 s on 8 vCPUs (AMD EPYC 9755).", "PBEsol single points in our DFT code, with a search for lower electronic states (95 atoms): 66 s on 8 vCPUs (AMD EPYC 9755).", "the phases, bands and saddle relaxed again in LDA, in our DFT code, with steps from PET-MAD (95 atoms): 396 s on 8 vCPUs (AMD EPYC 9755).", "LDA single points in our DFT code, with a search for lower electronic states (95 atoms): 49 s on 8 vCPUs (AMD EPYC 9755).", "HSE06 single points in our DFT code, with a search for lower electronic states (95 atoms): 24 s on one H100."]}